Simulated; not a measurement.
{"formula": "Ba7Cr(BO3)6", "space_group": "P-1", "property": "orbital make-up of the electronic states", "method": {"name": "r²SCAN+U (U = 1 eV on Cr), with Löwdin's projections of the states", "program": "our DFT code", "known_error": "In our tests on eleven compounds of Cr to Ni, VASP's U, which acts on other orbitals than our DFT code's, gave the d states 1 to 9 points more of the valence edge, in one made the lowest empty state another band's, and moved the d states' centre up by up to 0.4 eV and the anion's p down by up to 0.6 in the five where those were compared, while another choice of orbitals often changes a share by 10 to 60% of itself."}, "notes": ["Our DFT code projects the states on free atoms' orbitals, made orthogonal by Löwdin's method, and our own script averages over energy, so counts and shares are approximate.", "A shell's centre is the mean energy of the middle 80% of its filled states, over all its element's atoms, and its marks are the means around their 10% and 90% points. Its count includes its share of the bonds, so a formally empty shell has one too.", "What a shell has below the lowest energy that is counted, as in the 2s bands of N, O and F, is left out, so its count can be short.", "Energies are from the valence-band top, and states are counted down to −12 eV, or −17 for Ba 5p. A shell may have gaps between its marks, so its centre is a mean and needn't be a level. Weight in a distant band can pull a mark far out, and the centre too.", "The U lowers the filled states of the shell that it acts on and raises the empty ones, so these figures depend on its size.", "The shares of the highest filled and the lowest empty state are means over any states that are degenerate with them. Those within 0.3 eV can differ, since a flatter band nearby can outweigh that state.", "The rest of the states lies in shells that aren't named, such as most elements' outer s, or in no orbital, as between the atoms. Most metals' empty p shells aren't projected on, so their neighbours' counts and shares take in part of that weight.", "The empty d shell of Ba is projected on for the shares, and not for the counts.", "The d shell of Ba is wide enough to take in part of the neighbours' states, so its weight in the filled states can be too high.", "These states are calculated without spin–orbit coupling, which would split Ba 5p.", "The remaining notes are on the crystal's structure and ground state.", "The crystal's structure is within 0.1 Å of space group R-3.", "r²SCAN+U can choose the wrong magnetic order, or give one to a crystal that really has none.", "With a U, an order of the d orbitals can distort a crystal far more than it really does."], "caution": "The crystal's structure or ground state is in some doubt; see the notes after the results.", "structure": {"cell": {"a": 8.132, "b": 8.139, "c": 8.207, "alpha": 106.04, "beta": 105.63, "gamma": 105.66}, "sites": [["Ba", "1a", 0, 0, 0], ["Ba", "2i", 0.1707, 0.6593, 0.2667], ["Ba", "2i", 0.2681, 0.172, 0.6627], ["Ba", "2i", 0.3399, 0.729, 0.8281], ["Cr", "1h", 0.5, 0.5, 0.5], ["B", "2i", 0.0664, 0.314, 0.3851], ["B", "2i", 0.3138, 0.3842, 0.0657], ["B", "2i", 0.3817, 0.067, 0.3129], ["O", "2i", 0.002, 0.3106, 0.2119], ["O", "2i", 0.0432, 0.7774, 0.5426], ["O", "2i", 0.2077, 0.0022, 0.3106], ["O", "2i", 0.218, 0.4535, 0.9551], ["O", "2i", 0.2526, 0.4248, 0.4998], ["O", "2i", 0.3105, 0.2086, 0.0009], ["O", "2i", 0.4255, 0.5005, 0.2481], ["O", "2i", 0.4562, 0.96, 0.2212], ["O", "2i", 0.4928, 0.2533, 0.4274]], "relaxed_in": "r²SCAN+U (U = 1 eV on Cr)", "starting_structure": "a guess, made by putting other elements into another crystal's structure, and relaxing or resizing it with learned potentials"}, "values": {"filled_shells": {"Ba 5p": {"electrons_per_atom": 5.9, "centre_eV": -10.48, "lower_mark_eV": -10.8, "upper_mark_eV": -9.1}, "Cr 3d": {"electrons_per_atom": 4.0, "centre_eV": -3.04, "lower_mark_eV": -6.2, "upper_mark_eV": -0.4}, "B 2p": {"electrons_per_atom": 1.1, "centre_eV": -3.94, "lower_mark_eV": -6.2, "upper_mark_eV": -2.6}, "O 2p": {"electrons_per_atom": 5.1, "centre_eV": -2.39, "lower_mark_eV": -5.4, "upper_mark_eV": -0.5}}, "shares_within_0.3_eV_of_the_valence_band_top_percent": {"O 2p": 90, "Cr 3d": 4, "Ba 5d": 3, "the rest": 3}, "shares_within_0.3_eV_of_the_conduction_band_bottom_percent": {"Cr 3d": 57, "O 2p": 37, "Ba 5d": 3, "B 2p": 1, "the rest": 3}, "shares_of_the_highest_filled_state_percent": {"O 2p": 90, "Cr 3d": 4, "Ba 5d": 3, "the rest": 3}, "shares_of_the_lowest_empty_state_percent": {"Cr 3d": 57, "O 2p": 36, "Ba 5d": 4, "B 2p": 1, "the rest": 3}, "other_spins_edge_below_the_valence_band_top_eV": 0.03, "other_spins_edge_above_the_conduction_band_bottom_eV": 1.91, "top_and_bottom_have_opposite_spins": false}, "ground_state": {"method": "r²SCAN+U", "program": "our DFT code", "energy_above_hull_meV_per_atom": 19, "magnetic_order": "ferromagnetic", "kind_of_order_is_decided_in_this_method": false}, "notes_on_the_results": {"notes": ["The highest energy at which Ba 5p holds most of the states is −9.93 eV, and the next band begins 2.90 eV above that.", "The remaining notes are on the crystal's structure and ground state.", "The crystal's relaxation began in space group R-3 with 32 atoms in the primitive cell, and didn't keep that symmetry.", "The magnetic order is undecided, since the lowest states are too close to rank with confidence. The spins lie 8.1 Å or more apart and hardly couple, so they would be paramagnetic at all but the lowest temperatures.", "The electrons with a U may settle in several states, and this is the lowest that a search found in this cell.", "In our tests on oxides of tetravalent or pentavalent Cr, so narrow a gap in r²SCAN with a U was typically a quarter of HSE06's. So it may be several times too narrow, though the only one that we could set against measurement was too wide."]}, "run_times": {"this_property": ["Our DFT code, r²SCAN+U single point with density of states, 2 runs (32 atoms, 4×4×4 k-mesh, 8×8×8 k-mesh for the density of states, spin-polarised): 4.8 to 6.0 min each on 16 vCPUs (AMD EPYC).", "Of these, the runs added for the analysis of the shells (methods run: r²SCAN+U) used 77 vCPU-minutes.", "Of these, the runs added for the analysis of the band edges (methods run: r²SCAN+U) used 95 vCPU-minutes.", "A calculation may also rest on runs that weren't added for it."]}}